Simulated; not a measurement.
{"formula": "ZrTi2Pd4As4", "space_group": "Pm", "property": "Bader charges", "method": {"name": "r²SCAN, with Bader's analysis of the density", "program": "our DFT code", "known_error": "In our tests on over 100 crystals, our DFT code's and VASP's mean charges of an element differed by 0.01 e in the median, and by about 0.3 e at most, in perchlorates, where our DFT code's match a calculation with all the electrons."}, "notes": ["Sites are numbered by element in the order of the structure's list, and are given only where an element's atoms differ by 0.05 e or more.", "A Bader charge is not an oxidation state: in a salt it's usually smaller, and in an alloy it also counts how the atoms share the space.", "Our own script averages the atoms' charges, and gives any maximum of the density on a bond between two like atoms of a non-metal or metalloid to those atoms.", "Electrons between the atoms, as in an electride, count as an atom's unless the density has a maximum there."], "values": {"mean_charges_e": {"Zr": 1.66, "Ti": 1.48, "Pd": -0.43, "As": -0.72}, "charges_of_unlike_sites_e": {"Ti1": 1.45, "Ti2": 1.5, "Pd1": -0.37, "Pd2": -0.36, "Pd3": -0.49, "Pd4": -0.52, "As1": -0.7, "As2": -0.48, "As3": -0.78, "As4": -0.93}, "mean_basin_volumes_Å3": {"Zr": 13.6, "Ti": 10.8, "Pd": 18.0, "As": 20.5}}, "structure": {"cell": {"a": 6.478, "b": 3.836, "c": 7.612, "beta": 91.13}, "sites": [["Zr", "1a", 0, 0, 0], ["Ti", "1a", 0.4991, 0, 0.1327], ["Ti", "1b", 0.9165, 0.5, 0.6228], ["Pd", "1a", 0.0909, 0, 0.3746], ["Pd", "1a", 0.6004, 0, 0.7427], ["Pd", "1b", 0.311, 0.5, 0.8737], ["Pd", "1b", 0.8177, 0.5, 0.253], ["As", "1a", 0.1937, 0, 0.684], ["As", "1a", 0.6808, 0, 0.432], ["As", "1b", 0.2402, 0.5, 0.1993], ["As", "1b", 0.7064, 0.5, 0.9357]], "relaxed_in": "r²SCAN", "starting_structure": "a calculated one from the Open Quantum Materials Database"}, "ground_state": {"method": "r²SCAN", "program": "our DFT code", "energy_above_hull_meV_per_atom": 12, "magnetic_order": "none"}, "run_times": {"this_property": ["Our DFT code, r²SCAN single point with Bader charges (11 atoms, 480 k-points): 28 s on 16 vCPUs (AMD EPYC)."]}}